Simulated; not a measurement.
{"formula": "BaPt(AsO4)2", "space_group": "C2/m", "property": "electronic permittivity and Born charges", "method": {"name": "HSE06 perturbation theory, with the ions held, on the structure from r²SCAN", "program": "dft", "known_error": "In our tests of HSE06 on 19 crystals without moments, the electronic permittivity was typically 2% from the measured one, and at worst 35% too low."}, "notes": ["The indices and the reflectance, at normal incidence, hold well below the gap and above the vibrations, and the polarisability is by Clausius and Mossotti's relation. A single permittivity is a mean over directions, and the single index and the reflectance follow from the mean electronic permittivity. The principal indices are listed lowest first, and the birefringence is their spread.", "Tensors have x along a and y in the plane of a and b, and a Born tensor is that of the atom at its site's listed position, with a row for each direction of the field. An element's sites are numbered in the structure's order.", "The structure's stability wasn't tested in HSE06.", "The values leave out spin–orbit coupling.", "The remaining notes are on the crystal's structure and ground state.", "In our tests on compounds of Rh, Ir, Pd, Pt or Au with oxygen or a halogen, the gap in r²SCAN was typically 30 to 50% narrower than HSE06's, which may itself be too wide."], "structure": {"cell": {"a": 8.154, "b": 5.436, "c": 7.888, "beta": 95.17}, "sites": [["Ba", "2a", 0, 0, 0], ["Pt", "2c", 0, 0, 0.5], ["As", "4i", 0.3732, 0, 0.6948], ["O", "4i", 0.2443, 0, 0.5148], ["O", "4i", 0.312, 0, 0.8899], ["O", "8j", 0.0001, 0.2466, 0.3108]], "relaxed_in": "r²SCAN", "starting_structure": "a calculated one, made by putting other elements into a structure from the Materials Project or the Crystallography Open Database and relaxing it with the learned potential PET-OMat"}, "values": {"electronic_permittivity": 3.56, "refractive_index": 1.89, "principal_refractive_indices": [1.835, 1.899, 1.928], "birefringence": 0.093, "reflectance_below_the_gap": 0.094, "electronic_polarisability_Å3_per_formula_unit": 19.1, "electronic_permittivity_tensor": [[3.57, 0, -0.09], [0, 3.72, 0], [-0.09, 0, 3.4]], "born_charges_e": [{"site": "Ba", "mean": 2.85, "tensor": [[2.49, 0, -0.1], [0, 2.35, 0], [-0.53, 0, 3.7]]}, {"site": "Pt", "mean": 3.14, "tensor": [[3.53, 0, -0.8], [0, 3.4, 0], [0.39, 0, 2.5]]}, {"site": "As", "mean": 3.93, "tensor": [[3.96, 0, 0.95], [0, 4.75, 0], [-0.63, 0, 3.08]]}, {"site": "O1", "mean": -1.56, "tensor": [[-2.75, 0, -1.19], [0, -0.88, 0], [-0.53, 0, -1.04]]}, {"site": "O2", "mean": -1.77, "tensor": [[-1.71, 0, 0.24], [0, -1.51, 0], [0.56, 0, -2.09]]}, {"site": "O3", "mean": -1.8, "tensor": [[-1.26, -0.82, 0.22], [-0.83, -2.62, 0.67], [0.34, 0.58, -1.52]]}]}, "ground_state": {"method": "r²SCAN", "program": "dft", "energy_above_hull_meV_per_atom": 21, "magnetic_order": "none"}, "run_times": {"this_property": ["HSE06 single point (12 atoms, 30 k-points): 10 s on 16 vCPUs (AMD EPYC).", "HSE06 DFPT permittivity and Born charges with their ground state (12 atoms, 30 k-points, further k-points of its own for the field's response): 54 s on 16 vCPUs (AMD EPYC).", "Together these used 17 vCPU-minutes."]}}